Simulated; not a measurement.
{"formula": "SrMoO4", "space_group": "I4_1/a", "property": "pair of antisites", "of": {"defect": "Mo and Sr on each other's sites", "ends_as": "another defect, in which an exchanged atom lies far from the site that it was given", "charge": 0}, "method": {"name": "r²SCAN supercell, relaxed in a fixed cell", "program": "dft", "known_error": "It wasn't checked against measurement; in seven tests a larger cell changed it by up to 0.34 eV, and may change it by more where the two atoms aren't neighbours or leave their sites."}, "notes": ["Two nearby atoms of unlike elements, from among Mo and Sr, were exchanged in a supercell of 60 atoms that repeats every 10.4 Å, and all atoms were relaxed in the fixed cell.", "Only the neutral defect was calculated, though in a crystal with a gap a charged one may cost less.", "The remaining notes are on the crystal's structure and ground state.", "In a wide-gap oxide of Ti, V, Nb, Ta, Mo or W, the gap in r²SCAN is typically 0 to 15% below the measured edge of absorption, by our tests."], "caution": "Some of these results are doubtful; see the notes after them.", "structure": {"origin_choice": 2, "cell": {"a": 5.411, "c": 11.987}, "sites": [["Sr", "4a", 0, 0.25, 0.125], ["Mo", "4b", 0, 0.25, 0.625], ["O", "16f", 0.138, 0.0137, 0.7065]], "relaxed_in": "r²SCAN", "starting_structure": "a measured one from the Crystallography Open Database"}, "values": {"energy_to_exchange_two_nearby_atoms_eV": 6.39}, "ground_state": {"method": "r²SCAN", "program": "dft", "energy_above_hull_meV_per_atom": 0, "magnetic_order": "none"}, "notes_on_the_results": {"notes": ["The cheapest pair is Mo–Sr (3.83 Å), whose exchange takes 6.39 eV.", "The exchanged Mo ends 1.2 Å from the site that it was given, so the energy is that of what the swap turns into, and not of a plain pair of antisites. The distances that shorten by 0.4 Å or more, to under 3.6 Å, are 3 Mo–O from 2.60 to 1.76 Å, 1 Mo–O from 3.09 to 1.79 Å, 3 Mo–O from 3.09 to 1.96 Å, 1 Mo–O from 2.61 to 1.95 Å, 1 Mo–Sr from 3.83 to 3.42 Å, 3 Mo–Sr from 4.04 to 3.45 Å and 20 more, which may include new bonds. Besides, 2 Mo and 5 O move by 0.7 to 1.2 Å.", "The crystal's gap in r²SCAN is 4.16 eV, and the swap leaves 8.0 electrons in it, about 0.5 eV above the valence band, and 8.0 empty states in it, about 3.5 eV above the valence band (from 3.3 to 3.9 eV in this cell). Further empty levels lie down to about 0.2 eV under the conduction band, and further filled levels lie up to about 0.1 eV above the valence band.", "A learned potential (PET-OMat) gave DFT its first guesses, and found no other low minimum by pushing the atoms around this pair, leaving aside any in which it goes back. Also relaxed: Mo–Sr (4.04 Å), 0.68 eV higher.", "The remaining notes are on the crystal's structure and ground state.", "Learned potentials relaxed some other structures of this formula and put them higher, and DFT didn't calculate them, so one may still be lower."]}, "run_times": {"this_property": ["The learned potential PET-OMat, relaxations of a supercell with an antisite pair (60 atoms, 2 defect positions): 61 s on 16 vCPUs (Intel Xeon).", "r²SCAN relaxation in a fixed cell, 3 runs (60 atoms, 2×2×2 k-mesh): from 1.8 min to 3.4 min (both of those: 9 steps) on 16 vCPUs, summing to 7.0 min.", "r²SCAN single point, 5 runs (60 atoms): from 44 s to 76 s (both of those: 2×2×2 k-mesh, spin-polarised) on 16 vCPUs, summing to 5.0 min.", "r²SCAN single point, 2 runs (12 atoms): 4 s (40 k-points) and 6 s (135 k-points) on 4 vCPUs (AMD EPYC).", "Together these used 3.5 vCPU-hours.", "Its runs, timed or not, include those on the perfect crystal."]}}